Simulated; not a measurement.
{"formula": "C8H6Br4", "space_group": "P2_1/c", "property": "electric field gradients and quadrupole couplings", "method": {"name": "r²SCAN+rVV10", "program": "dft", "known_error": "In our tests on 74 crystals, 83 quadrupole couplings of various elements lay typically 10% from the measured ones, and within 25% four times in five, though small ones can be far off."}, "notes": ["The gradients are for atoms at rest. Vzz is the tensor's principal value of largest size. A coupling is the size of eQVzz/h, for the isotope's tabulated quadrupole moment Q (Stone, IAEA, INDC(NDS)-0833, 2021). A site's number counts its element's sites in the structure's order.", "Our tests had no ²H. Where water or a CH₃, NH₃ or NH₄ group turns, a measured coupling is an average, and can be far smaller.", "The remaining notes are on the crystal's structure and ground state.", "In a crystal of molecules, the gap in r²SCAN+rVV10 was typically 35 to 45% narrower than by G₀W₀ in our tests."], "values": {"sites": {"C1": {"Vzz_1e21_V_per_m2": 2.14, "asymmetry": 0.28}, "C2": {"Vzz_1e21_V_per_m2": -3.18, "asymmetry": 0.67}, "C3": {"Vzz_1e21_V_per_m2": 4.55, "asymmetry": 0.31}, "C4": {"Vzz_1e21_V_per_m2": 2.62, "asymmetry": 0.16}, "H1": {"Vzz_1e21_V_per_m2": 2.76, "asymmetry": 0.03, "isotope": "2H", "quadrupole_coupling_size_MHz": 0.191, "highest_NQR_line_MHz": 0.144}, "H2": {"Vzz_1e21_V_per_m2": 2.77, "asymmetry": 0.03, "isotope": "2H", "quadrupole_coupling_size_MHz": 0.191, "highest_NQR_line_MHz": 0.145}, "H3": {"Vzz_1e21_V_per_m2": 2.78, "asymmetry": 0.08, "isotope": "2H", "quadrupole_coupling_size_MHz": 0.192, "highest_NQR_line_MHz": 0.148}, "Br1": {"Vzz_1e21_V_per_m2": 73.6, "asymmetry": 0.01, "Vzz_axis": "towards a neighbouring C", "isotope": "79Br", "quadrupole_coupling_size_MHz": 549, "highest_NQR_line_MHz": 275}, "Br2": {"Vzz_1e21_V_per_m2": 74.5, "asymmetry": 0.13, "Vzz_axis": "towards a neighbouring C", "isotope": "79Br", "quadrupole_coupling_size_MHz": 556, "highest_NQR_line_MHz": 279}}}, "structure": {"cell": {"a": 6.559, "b": 8.759, "c": 9.07, "beta": 103.64}, "sites": [["C", "4e", 0.0716, 0.1103, 0.115], ["C", "4e", 0.1352, 0.61, 0.4714], ["C", "4e", 0.1529, 0.2223, 0.2369], ["C", "4e", 0.2061, 0.5024, 0.5834], ["H", "4e", 0.0381, 0.2555, 0.2999], ["H", "4e", 0.298, 0.185, 0.313], ["H", "4e", 0.3678, 0.5049, 0.6479], ["Br", "4e", 0.2258, 0.0829, 0.6482], ["Br", "4e", 0.332, 0.7447, 0.9344]], "relaxed_in": "r²SCAN+rVV10", "starting_structure": "a measured one from the Crystallography Open Database"}, "ground_state": {"method": "r²SCAN+rVV10", "program": "dft", "energy_above_hull_meV_per_atom": 140, "magnetic_order": "none"}, "notes_on_the_results": {"notes": ["By Löwdin's projections, Br1's p orbital along the axis of Vzz holds 1.23 electrons, and the two across it 1.96 each on average; Br2's p orbital along the axis of Vzz holds 1.20 electrons, and the two across it 1.93 each on average. These counts move charge from anions to cations, so they compare only between sites with like neighbours, and to about 0.03 electron. In our tests such counts followed large changes of a gradient, but not always those of about 10%."]}, "run_times": {"this_property": ["r²SCAN+rVV10 single point with electric field gradients (36 atoms, 72 k-points): 8 s on 16 vCPUs (AMD EPYC).", "r²SCAN+rVV10 single point (36 atoms, 72 k-points): 23 s on 16 vCPUs (Intel Xeon).", "Together these used 8.3 vCPU-minutes."]}}